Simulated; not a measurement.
{"formula": "LuVO4", "space_group": "I4_1/a", "property": "a calculation that gave no result", "of": {"calculation": "band gap's change with temperature"}, "method": {"name": "the non-adiabatic theory of Allen, Heine and Cardona, with r²SCAN's electrons and harmonic phonons from displaced atoms in a supercell", "program": "VASP 6.6.1, and our DFT code for the ground state and the response to a field"}, "notes": ["The remaining notes are on the crystal's structure and ground state.", "A real form can lie above another if it is made at high pressure or temperature. DFT can also misrank two forms, as r²SCAN puts rutile above anatase, and hcp Co above bcc.", "In our tests on thirteen oxides of pentavalent V, the gap in r²SCAN was from 13% narrower than the measured one to 30% wider, and more often wider."], "structure": {"origin_choice": 2, "cell": {"a": 4.97, "c": 10.991}, "sites": [["Lu", "4a", 0, 0.25, 0.125], ["V", "4b", 0, 0.25, 0.625], ["O", "16f", 0.1502, 0.006, 0.2938]], "relaxed_in": "r²SCAN", "starting_structure": "a calculated one from the Materials Project"}, "ground_state": {"method": "r²SCAN", "program": "our DFT code", "energy_above_hull_meV_per_atom": 21, "magnetic_order": "none"}, "notes_on_the_results": {"notes": ["It stopped with an error.", "The remaining notes are on the crystal's structure and ground state.", "The crystal's relaxation began in space group C2/c with 12 atoms in the primitive cell, and ended within 0.03 Å of the higher symmetry of space group I4_1/a.", "The crystal lies 21 meV per atom above another structure of this formula, a measured one (COD 9013518) in space group I4_1/amd."]}, "run_times": {"this_calculation": ["Our DFT code, r²SCAN single point (12 atoms, 128 k-points): 9 s on 4 vCPUs (AMD EPYC).", "Our DFT code, r²SCAN DFPT permittivity and Born charges with their ground state (12 atoms, 128 k-points, further k-points of its own for the field's response): 8 s on 16 vCPUs (AMD EPYC)."]}}